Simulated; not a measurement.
{"formula": "AgRu3O12", "space_group": "R3c", "property": "magnetic ground state among collinear orders", "method": {"name": "r²SCAN", "program": "dft", "known_error": "On insulators without a U in our tests, it told rightly whether a magnet has a net moment or is an antiferromagnet in 124 of 135, missed measured ordered moments by 0.4 μB on average, and gave an order to 9 of 22 that really have none. Its competing phases and elements may have used any of our builds. Put on one zero, their energies agreed within 0.13 meV per atom in nine of ten, but about one magnetic run in fifty ended in another state."}, "notes": ["The moments are spins alone, and a site's is that within a sphere whose radius is about 0.4 of its atom's shortest bond.", "A label such as O2 counts that element's sites, in the structure's order."], "caution": "Some of these results are doubtful; see the notes after them.", "structure": {"cell": {"a": 8.785, "c": 30.509}, "sites": [["Ag", "6a", 0, 0, 0], ["Ru", "18b", 0.0417, 0.3122, 0.085], ["O", "18b", 0.1114, 0.2565, 0.0382], ["O", "18b", 0.1503, 0.3836, 0.4038], ["O", "18b", 0.2163, 0.4311, 0.1191], ["O", "18b", 0.2255, 0.4315, 0.2777]], "relaxed_in": "r²SCAN", "starting_structure": "a calculated one from the Alexandria database"}, "values": {"magnetic_order": "ferromagnetic", "kind_of_order_is_decided_in_this_method": false, "net_moment_μB_per_formula_unit": 1.0, "magnetisation_T": 0.034, "site_moments_μB": {"Ag": -0.03, "Ru": 0.13, "O2": 0.04, "O4": 0.04}, "list_of_orders": [{"order": "parallel spins", "energy_meV_per_magnetic_atom": 0}, {"order": "no moments", "energy_meV_per_magnetic_atom": 26}]}, "ground_state": {"method": "r²SCAN", "program": "dft", "energy_above_hull_meV_per_atom": 78}, "notes_on_the_results": {"notes": ["By their coarse meshes of k-points, the list's energies can be several meV off.", "The magnetic order is undecided, since a rougher run with opposed spins, which are slight within the atomic spheres, ended near or below parallel spins and wasn't followed up. The values are for the lowest of the other states.", "No state is clearly lower than this one, of those found from nine collinear starts. The list's distances and energies, per Ru, are from rougher runs with fewer k-points, on the structure relaxed from parallel spins. With the full k-points, and relaxed only where that promised a gain, the best other state lies 26 meV per Ru higher. One rougher run, whose opposed spins are slight within the atomic spheres, ended 1.9 meV per Ru above parallel spins, and isn't counted among the other states. So parallel spins may lead by less or not at all.", "In r²SCAN, a gap as narrow as this crystal's is often half the real one, or less."]}}